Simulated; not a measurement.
{"formula": "NaLiSi2O5·2H2O", "space_group": "C2/c", "property": "refractive index and optical absorption", "method": {"name": "r²SCAN by independent particles, moved to HSE06's gap, without excitons, local fields, phonons or spin–orbit coupling", "program": "dft", "known_error": "In our tests on 54 crystals with direct gaps over 1.2 eV, it missed the refractive index measured below the gap by 3% on average, while Abbe numbers were about a quarter too high, and absorption near the edge was often only half the measured."}, "notes": ["The onsets share the error of HSE06's gap. In our tests on 19 crystals other than halides to which it gave over 6 eV, HSE06 missed the measured gap, mostly an edge of absorption, by 0.65 eV on average, and was usually too narrow.", "The remaining notes are on the crystal's structure and ground state.", "The gap in r²SCAN is typically 20 to 30% too narrow, by our tests."], "values": {"refractive_index_at_long_wavelengths": 1.51, "electronic_permittivity": 2.28, "refractive_index_at_589_nm": 1.52, "refractive_index_at_589_nm_by_polarisation": {"at 20° from c": 1.51, "along b": 1.51, "at 27° from a": 1.53}, "birefringence_at_long_wavelengths": 0.022, "birefringence_at_589_nm": 0.022, "abbe_number": 80, "onset_of_direct_absorption_at_1_per_μm_eV": 7.29, "onset_above_band_gap_eV": 0.39, "onset_of_direct_absorption_at_10_per_μm_eV": 8.54, "direct_absorption_at_589_nm_per_μm": 0, "efficiency_of_an_ideal_solar_cell_0.5_μm_thick_by_direct_absorption_percent": 0.0}, "measured": ["Measured: refractive index 1.515 (silinaite, at 589 nm, least principal value).", "Measured: refractive index 1.516 (silinaite, at 589 nm, middle principal value).", "Measured: refractive index 1.518 (silinaite, at 589 nm, greatest principal value)."], "structure": {"cell": {"a": 14.35, "b": 8.283, "c": 5.031, "beta": 97.24}, "sites": [["Na", "4e", 0, 0.6416, 0.25], ["Li", "4e", 0, 0.0079, 0.25], ["H", "8f", 0.0847, 0.3051, 0.2692], ["H", "8f", 0.1566, 0.3967, 0.4733], ["Si", "8f", 0.1862, 0.0977, 0.0606], ["O", "4c", 0.25, 0.25, 0], ["O", "8f", 0.0761, 0.1299, 0.0131], ["O", "8f", 0.0905, 0.3916, 0.4021], ["O", "8f", 0.2199, 0.0498, 0.3754]], "relaxed_in": "r²SCAN", "starting_structure": "a measured one from the Crystallography Open Database"}, "ground_state": {"method": "r²SCAN", "program": "dft", "energy_above_hull_meV_per_atom": 0, "magnetic_order": "none"}, "notes_on_the_results": {"notes": ["Every transition is moved up by 1.16 eV, which makes the least direct gap 6.89 eV, as in HSE06. That is also its band gap.", "The transition across r²SCAN's least direct gap, at Γ, is weak: its Kane energy 2|p|²/m is 0.17 eV, as a mean over polarisations. The first transition at that point whose mean Kane energy is 1 eV or more lies 1.09 eV higher.", "Direct absorption that is under 1 per μm, but can still matter in a thick piece, begins at the least direct gap of 6.89 eV.", "Some polarisation reaches 1 per μm at 7.05 eV, and at 7.88 eV all of them do, a spread of 0.83 eV. The first polarisation lies along b and the last at 17° from a, 90° apart.", "Up to 14 eV, the mean ε₂, smoothed, has a peak of 2.1 at 11.6 eV."]}, "run_times": {"this_property": ["HSE06 single point with band energies (30 atoms, 30 k-points, bands at 4 k-points): 26 s on 16 vCPUs (AMD EPYC).", "r²SCAN single point with independent-particle optics (30 atoms, 60 k-points, 77 empty bands): 8.3 min on 4 vCPUs (AMD EPYC).", "r²SCAN single point with independent-particle optics (30 atoms, 60 k-points, 1 k-point for the optics, 53 empty bands): 10 s on 16 vCPUs (AMD EPYC).", "Together these used 43 vCPU-minutes."]}}